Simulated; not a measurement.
{"formula": "Mg2NiAu8", "space_group": "Immm", "property": "Bader charges", "method": {"name": "r²SCAN, with Bader's analysis of the density", "program": "our DFT code", "known_error": "In our tests on over 100 crystals, our DFT code's and VASP's mean charges of an element differed by 0.01 e in the median, and by about 0.3 e at most, in perchlorates, where our DFT code's match a calculation with all the electrons."}, "notes": ["Sites are numbered by element in the order of the structure's list, and are given only where an element's atoms differ by 0.05 e or more.", "A Bader charge is not an oxidation state: in a salt it's usually smaller, and in an alloy it also counts how the atoms share the space.", "Our own script averages the atoms' charges, and gives any maximum of the density on a bond between two like atoms of a non-metal or metalloid to those atoms.", "Electrons between the atoms, as in an electride, count as an atom's unless the density has a maximum there.", "The values leave out spin–orbit coupling."], "structure": {"cell": {"a": 4.499, "b": 6.282, "c": 13.434}, "sites": [["Mg", "4i", 0, 0, 0.3074], ["Ni", "2a", 0, 0, 0], ["Au", "4h", 0, 0.2434, 0.5], ["Au", "4j", 0.5, 0, 0.1785], ["Au", "8l", 0, 0.2765, 0.1352]], "relaxed_in": "r²SCAN", "starting_structure": "a calculated one from the Alexandria database"}, "values": {"mean_charges_e": {"Mg": 1.66, "Ni": 0.34, "Au": -0.46}, "charges_of_unlike_sites_e": {"Au1": -0.31, "Au2": -0.41, "Au3": -0.55}, "mean_basin_volumes_Å3": {"Mg": 5.5, "Ni": 10.9, "Au": 21.0}}, "ground_state": {"method": "r²SCAN", "program": "our DFT code", "energy_above_hull_meV_per_atom": 78, "magnetic_order": "none"}, "run_times": {"this_property": ["Our DFT code, r²SCAN single point with Bader charges (11 atoms, 480 k-points): 88 s on 4 vCPUs (Intel Xeon)."]}}